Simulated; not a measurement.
{"formula": "MnZrSe4", "space_group": "P2/m", "property": "electric field gradients and quadrupole couplings", "method": {"name": "r²SCAN+rVV10", "program": "dft", "known_error": "In our tests on 74 crystals, none a known magnet or with a U, 83 quadrupole couplings lay typically 10% from the measured ones, but small ones can be far off, and in four salts with nearly degenerate d orbitals Fe's Mössbauer splittings were mostly 1.6 to 3 times too large."}, "notes": ["The gradients are for atoms at rest. Vzz is the tensor's principal value of largest size. A coupling is the size of eQVzz/h, for the isotope's tabulated quadrupole moment Q (Stone, IAEA, INDC(NDS)-0833, 2021). A site's number counts its element's sites in the structure's order.", "The gradients are those of the magnetic state, whose order, uneven filling of the orbitals or slight distortion can give a site a gradient or an asymmetry that the structure's symmetry forbids. Where it makes a site's atoms differ, the largest is given. An NQR line leaves out the hyperfine field of that order, which would split it.", "The remaining notes are on the crystal's structure and ground state.", "r²SCAN+rVV10 can give a metal moments that are too large, or that the real one lacks, and can choose the wrong order."], "caution": "Some of these results are doubtful; see the notes after them.", "structure": {"cell": {"a": 6.282, "b": 3.687, "c": 6.054, "beta": 90.74}, "sites": [["Mn", "1a", 0, 0, 0], ["Zr", "1e", 0.5, 0.5, 0], ["Se", "2m", 0.315, 0, 0.7414], ["Se", "2n", 0.1468, 0.5, 0.2411]], "relaxed_in": "r²SCAN+rVV10", "starting_structure": "a calculated one from the Alexandria database"}, "values": {"sites": {"Mn": {"Vzz_1e21_V_per_m2": 1.67, "asymmetry": 0.49, "Vzz_axis": "at 66° to its shortest bond (to Se)", "isotope": "55Mn", "quadrupole_coupling_size_MHz": 13.4, "highest_NQR_line_MHz": 3.84}, "Zr": {"Vzz_1e21_V_per_m2": -1.99, "asymmetry": 0.62, "isotope": "91Zr", "quadrupole_coupling_size_MHz": 8.49, "highest_NQR_line_MHz": 2.39}, "Se1": {"Vzz_1e21_V_per_m2": 19.8, "asymmetry": 0.12}, "Se2": {"Vzz_1e21_V_per_m2": -21.4, "asymmetry": 0.08}}}, "ground_state": {"method": "r²SCAN+rVV10", "program": "dft", "energy_above_hull_meV_per_atom": 79, "magnetic_order": "antiferromagnetic", "kind_of_order_is_decided_in_this_method": false}, "notes_on_the_results": {"notes": ["By Löwdin's projections, Mn's d orbitals hold 5.43 electrons, and dxy + dx²−y² − (dxz + dyz)/2 − dz² is 0.00, with z along the axis of Vzz. These counts move charge from anions to cations, so they compare only between sites with like neighbours, and to about 0.03 electron. A positive imbalance makes Vzz more positive, but uneven p orbitals, which aren't counted, often outweigh it.", "At Zr, Se1 and Se2, a coarser mesh of k-points may change the gradient by up to a quarter, or by 0.04 × 10²¹ V/m² where it is small.", "The remaining notes are on the crystal's structure and ground state.", "The magnetic order is undecided, since the lowest states are too close to rank with confidence.", "The ground state's bands, in r²SCAN+rVV10, touch or overlap only slightly, and that functional can close a real gap."]}, "run_times": {"this_property": ["r²SCAN+rVV10 single point with electric field gradients, 2 runs (12 atoms, spin-polarised): 41 s (324 k-points) and 85 s (728 k-points) on 16 vCPUs (Intel Xeon).", "r²SCAN+rVV10 single point (12 atoms, 324 k-points, spin-polarised): 43 s on 16 vCPUs (AMD EPYC).", "Together these used 45 vCPU-minutes."]}}